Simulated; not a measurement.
{"material": "amorphous NbTaO₅ on 4H-SiC", "family": "amorphous insulators on GaN and silicon carbide", "design": {"channel": "4H-SiC", "host": "Nb", "guest": "Ta", "share": 0.5, "nitrogen": 0}, "what": "one periodic stack of amorphous NbTaO₅ and 4H-SiC(0001), with two interfaces", "formula": "Nb13Ta13C120H24O77Si120", "method": "Quenched from the melt with the learned potential PET-MAD, and partly relaxed in r²SCAN with the channel's inner planes held. The barriers use this stack's line-up, HSE06 edges for the channel, and dielectric-dependent PBE0 edges for the vibrating glass. The channel is two mirrored halves, whose backs are capped with hydrogen and face each other across a gap.", "check_against_measurements": {"summary": "Barriers for holes were compared with 18 photoemission values from three groups, mostly of simple oxides on GaN. A change of insulator within one group's values was 0.63 eV off, against 1.03 eV for predicting no change, but among the metal oxides alone it was hardly better than predicting no change. Barriers for electrons failed the same check (1.6 eV off, no better than no change), and oxynitrides, the interface's own dipole and the other properties are unchecked.", "properties": {"barrier for holes": {"bar": "missed, with an error in a change of 0.63 eV, where 0.5 was allowed and predicting no change gives 1.03", "least_change_taken_as_resolved": "0.65 eV"}}, "failed": {"barrier for electrons": "an error in a change of 1.63 eV, against a bar of 0.50 and 1.60 for predicting no change"}}, "known_limit": "Against 12 measured cases on GaN and SiC, ten of this method's conduction edges were within about 0.8 eV, as often high as low. MgO's was about 3 eV too low, and that of an oxide of Al and Ti 1.5 eV too high. So a change in the barrier for electrons between insulators was no better than predicting none.", "caveats": ["By our own rule, a cell is partly crystallised if its cations' strongest Bragg peak is over half a perfect crystal's. Glassy ones have 0.15 to 0.4 of it, and some lie between.", "The hybrid's gaps of these glasses can miss those of real films by about 2 eV either way. Silica's is 9.9 eV against a measured 8.9 (Afanas'ev and Stesmans, 2000), and MgO's barriers on GaN are 2.3 eV for holes and 0.1 for electrons, against a measured 1.2 and 2.8 (Supardan and colleagues, 2019)."], "quench_ps": 14.1, "partly_crystallised": false, "strongest_bragg_peak_of_the_cations": 0.452, "barriers_ev": {"electrons": 0.466, "holes": 1.489}, "r2scan_gap_at_one_k_point_ev": 1.775, "largest_force_left_ev_angstrom": 0.572, "structure_from_learned_potential": {"lattice_angstrom": [[9.228, 5.328, 0.0], [-9.228, 5.328, 0.0], [0.0, 0.0, 47.743]], "sites_fractional": [["Si", 0.0012, 0.5017, 0.5739], ["Si", 0.1644, 0.8366, 0.5742], ["Si", 0.9963, 0.9983, 0.5732], ["Si", 0.1593, 0.3292, 0.574], ["Si", 0.3307, 0.6646, 0.5742], ["Si", 0.3317, 0.1675, 0.5734], ["Si", 0.4979, 0.4996, 0.5725], ["Si", 0.6606, 0.8295, 0.5754], ["Si", 0.501, 0.9994, 0.5748], ["Si", 0.6658, 0.3345, 0.5745], ["Si", 0.8329, 0.667, 0.5732], ["Si", 0.8319, 0.1666, 0.5734], ["C", 0.1671, 0.6702, 0.5613], ["C", 0.3342, 0.001, 0.5615], ["C", 0.1643, 0.1653, 0.5605], ["C", 0.3287, 0.497, 0.5608], ["C", 0.4973, 0.8318, 0.5612], ["C", 0.4986, 0.3325, 0.5609], ["C", 0.6657, 0.6673, 0.5606], ["C", 0.8286, 0.9967, 0.5613], ["C", 0.6649, 0.1672, 0.5614], ["C", 0.8328, 0.4997, 0.5609], ["C", 0.9983, 0.8333, 0.5604], ["C", 0.9972, 0.3334, 0.5602], ["Si", 0.167, 0.6676, 0.5215], ["Si", 0.3337, 1.0, 0.5215], ["Si", 0.1663, 0.1666, 0.5211], ["Si", 0.3321, 0.4994, 0.5213], ["Si", 0.4996, 0.8331, 0.5216], ["Si", 0.4998, 0.333, 0.5212], ["Si", 0.6667, 0.6674, 0.5212], ["Si", 0.8321, 0.9989, 0.5215], ["Si", 0.6663, 0.1669, 0.5215], ["Si", 0.8332, 0.4996, 0.5214], ["Si", 0.9997, 0.8332, 0.5211], ["Si", 0.9995, 0.3334, 0.5211], ["C", 0.1667, 0.5, 0.5082], ["C", 0.3333, 0.8333, 0.5082], ["C", 0.1667, 1.0, 0.5082], ["C", 0.3333, 0.3333, 0.5082], ["C", 0.5, 0.6667, 0.5082], ["C", 0.5, 0.1667, 0.5082], ["C", 0.6667, 0.5, 0.5082], ["C", 0.8333, 0.8333, 0.5082], ["C", 0.6667, 1.0, 0.5082], ["C", 0.8333, 0.3333, 0.5082], ["C", 0.0, 0.6667, 0.5082], ["C", 0.0, 0.1667, 0.5082], ["Si", 0.1667, 0.5, 0.4685], ["Si", 0.3333, 0.8333, 0.4685], ["Si", 0.1667, 1.0, 0.4685], ["Si", 0.3333, 0.3333, 0.4685], ["Si", 0.5, 0.6667, 0.4685], ["Si", 0.5, 0.1667, 0.4685], ["Si", 0.6667, 0.5, 0.4685], ["Si", 0.8333, 0.8333, 0.4685], ["Si", 0.6667, 1.0, 0.4685], ["Si", 0.8333, 0.3333, 0.4685], ["Si", 0.0, 0.6667, 0.4685], ["Si", 0.0, 0.1667, 0.4685], ["C", 0.1667, 0.6667, 0.4553], ["C", 0.3333, 0.0, 0.4553], ["C", 0.1667, 0.1667, 0.4553], ["C", 0.3333, 0.5, 0.4553], ["C", 0.5, 0.8333, 0.4553], ["C", 0.5, 0.3333, 0.4553], ["C", 0.6667, 0.6667, 0.4553], ["C", 0.8333, 0.0, 0.4553], ["C", 0.6667, 0.1667, 0.4553], ["C", 0.8333, 0.5, 0.4553], ["C", 0.0, 0.8333, 0.4553], ["C", 0.0, 0.3333, 0.4553], ["Si", 0.1667, 0.6667, 0.4158], ["Si", 0.3333, 0.0, 0.4158], ["Si", 0.1667, 0.1667, 0.4158], ["Si", 0.3333, 0.5, 0.4158], ["Si", 0.5, 0.8333, 0.4158], ["Si", 0.5, 0.3333, 0.4158], ["Si", 0.6667, 0.6667, 0.4158], ["Si", 0.8333, 0.0, 0.4158], ["Si", 0.6667, 0.1667, 0.4158], ["Si", 0.8333, 0.5, 0.4158], ["Si", 0.0, 0.8333, 0.4158], ["Si", 0.0, 0.3333, 0.4158], ["C", 1.0, 0.5, 0.4027], ["C", 0.1667, 0.8333, 0.4027], ["C", 0.0, 0.0, 0.4027], ["C", 0.1667, 0.3333, 0.4027], ["C", 0.3333, 0.6667, 0.4027], ["C", 0.3333, 0.1667, 0.4027], ["C", 0.5, 0.5, 0.4027], ["C", 0.6667, 0.8333, 0.4027], ["C", 0.5, 1.0, 0.4027], ["C", 0.6667, 0.3333, 0.4027], ["C", 0.8333, 0.6667, 0.4027], ["C", 0.8333, 0.1667, 0.4027], ["Si", 1.0, 0.5, 0.363], ["Si", 0.1667, 0.8333, 0.363], ["Si", 0.0, 0.0, 0.363], ["Si", 0.1667, 0.3333, 0.363], ["Si", 0.3333, 0.6667, 0.363], ["Si", 0.3333, 0.1667, 0.363], ["Si", 0.5, 0.5, 0.363], ["Si", 0.6667, 0.8333, 0.363], ["Si", 0.5, 1.0, 0.363], ["Si", 0.6667, 0.3333, 0.363], ["Si", 0.8333, 0.6667, 0.363], ["Si", 0.8333, 0.1667, 0.363], ["C", 0.1667, 0.6667, 0.3498], ["C", 0.3333, 0.0, 0.3498], ["C", 0.1667, 0.1667, 0.3498], ["C", 0.3333, 0.5, 0.3498], ["C", 0.5, 0.8333, 0.3498], ["C", 0.5, 0.3333, 0.3498], ["C", 0.6667, 0.6667, 0.3498], ["C", 0.8333, 0.0, 0.3498], ["C", 0.6667, 0.1667, 0.3498], ["C", 0.8333, 0.5, 0.3498], ["C", 0.0, 0.8333, 0.3498], ["C", 0.0, 0.3333, 0.3498], ["H", 0.1667, 0.6667, 0.3274], ["H", 0.3333, 0.0, 0.3274], ["H", 0.1667, 0.1667, 0.3274], ["H", 0.3333, 0.5, 0.3274], ["H", 0.5, 0.8333, 0.3274], ["H", 0.5, 0.3333, 0.3274], ["H", 0.6667, 0.6667, 0.3274], ["H", 0.8333, 0.0, 0.3274], ["H", 0.6667, 0.1667, 0.3274], ["H", 0.8333, 0.5, 0.3274], ["H", 0.0, 0.8333, 0.3274], ["H", 0.0, 0.3333, 0.3274], ["Si", 0.9993, 0.5034, 0.9999], ["Si", 0.17, 0.8406, 1.0], ["Si", 0.0008, 0.0039, 0.0002], ["Si", 0.1711, 0.3408, 0.9991], ["Si", 0.3358, 0.6692, 0.9994], ["Si", 0.3385, 0.1721, 0.9998], ["Si", 0.5005, 0.5031, 0.0004], ["Si", 0.6719, 0.8411, 0.9988], ["Si", 0.4997, 0.0031, 0.9997], ["Si", 0.6692, 0.3406, 0.0003], ["Si", 0.8382, 0.6724, 0.0002], ["Si", 0.8365, 0.1695, 0.9995], ["C", 0.1686, 0.6711, 0.0121], ["C", 0.3354, 0.0045, 0.0135], ["C", 0.1695, 0.1713, 0.0119], ["C", 0.3356, 0.5042, 0.0137], ["C", 0.5025, 0.837, 0.0122], ["C", 0.5022, 0.3375, 0.0136], ["C", 0.6692, 0.6715, 0.012], ["C", 0.8359, 0.0043, 0.0137], ["C", 0.6686, 0.1709, 0.012], ["C", 0.8348, 0.5046, 0.0138], ["C", 0.0029, 0.8384, 0.0134], ["C", 0.0023, 0.3373, 0.0124], ["Si", 0.167, 0.6674, 0.0522], ["Si", 0.3336, 0.0007, 0.0528], ["Si", 0.1671, 0.1676, 0.0522], ["Si", 0.3336, 0.5006, 0.0528], ["Si", 0.5005, 0.8338, 0.0522], ["Si", 0.5003, 0.3339, 0.0529], ["Si", 0.6671, 0.6677, 0.0522], ["Si", 0.8337, 0.0006, 0.0527], ["Si", 0.667, 0.1673, 0.0522], ["Si", 0.8334, 0.5007, 0.0529], ["Si", 0.0005, 0.8341, 0.0528], ["Si", 0.0005, 0.3339, 0.0523], ["C", 0.1667, 0.5, 0.0658], ["C", 0.3333, 0.8333, 0.0658], ["C", 0.1667, 1.0, 0.0658], ["C", 0.3333, 0.3333, 0.0658], ["C", 0.5, 0.6667, 0.0658], ["C", 0.5, 0.1667, 0.0658], ["C", 0.6667, 0.5, 0.0658], ["C", 0.8333, 0.8333, 0.0658], ["C", 0.6667, 1.0, 0.0658], ["C", 0.8333, 0.3333, 0.0658], ["C", 0.0, 0.6667, 0.0658], ["C", 0.0, 0.1667, 0.0658], ["Si", 0.1667, 0.5, 0.1055], ["Si", 0.3333, 0.8333, 0.1055], ["Si", 0.1667, 1.0, 0.1055], ["Si", 0.3333, 0.3333, 0.1055], ["Si", 0.5, 0.6667, 0.1055], ["Si", 0.5, 0.1667, 0.1055], ["Si", 0.6667, 0.5, 0.1055], ["Si", 0.8333, 0.8333, 0.1055], ["Si", 0.6667, 1.0, 0.1055], ["Si", 0.8333, 0.3333, 0.1055], ["Si", 0.0, 0.6667, 0.1055], ["Si", 0.0, 0.1667, 0.1055], ["C", 0.1667, 0.6667, 0.1187], ["C", 0.3333, 0.0, 0.1187], ["C", 0.1667, 0.1667, 0.1187], ["C", 0.3333, 0.5, 0.1187], ["C", 0.5, 0.8333, 0.1187], ["C", 0.5, 0.3333, 0.1187], ["C", 0.6667, 0.6667, 0.1187], ["C", 0.8333, 0.0, 0.1187], ["C", 0.6667, 0.1667, 0.1187], ["C", 0.8333, 0.5, 0.1187], ["C", 0.0, 0.8333, 0.1187], ["C", 0.0, 0.3333, 0.1187], ["Si", 0.1667, 0.6667, 0.1582], ["Si", 0.3333, 0.0, 0.1582], ["Si", 0.1667, 0.1667, 0.1582], ["Si", 0.3333, 0.5, 0.1582], ["Si", 0.5, 0.8333, 0.1582], ["Si", 0.5, 0.3333, 0.1582], ["Si", 0.6667, 0.6667, 0.1582], ["Si", 0.8333, 0.0, 0.1582], ["Si", 0.6667, 0.1667, 0.1582], ["Si", 0.8333, 0.5, 0.1582], ["Si", 0.0, 0.8333, 0.1582], ["Si", 0.0, 0.3333, 0.1582], ["C", 1.0, 0.5, 0.1713], ["C", 0.1667, 0.8333, 0.1713], ["C", 0.0, 0.0, 0.1713], ["C", 0.1667, 0.3333, 0.1713], ["C", 0.3333, 0.6667, 0.1713], ["C", 0.3333, 0.1667, 0.1713], ["C", 0.5, 0.5, 0.1713], ["C", 0.6667, 0.8333, 0.1713], ["C", 0.5, 1.0, 0.1713], ["C", 0.6667, 0.3333, 0.1713], ["C", 0.8333, 0.6667, 0.1713], ["C", 0.8333, 0.1667, 0.1713], ["Si", 1.0, 0.5, 0.211], ["Si", 0.1667, 0.8333, 0.211], ["Si", 0.0, 0.0, 0.211], ["Si", 0.1667, 0.3333, 0.211], ["Si", 0.3333, 0.6667, 0.211], ["Si", 0.3333, 0.1667, 0.211], ["Si", 0.5, 0.5, 0.211], ["Si", 0.6667, 0.8333, 0.211], ["Si", 0.5, 1.0, 0.211], ["Si", 0.6667, 0.3333, 0.211], ["Si", 0.8333, 0.6667, 0.211], ["Si", 0.8333, 0.1667, 0.211], ["C", 0.1667, 0.6667, 0.2242], ["C", 0.3333, 0.0, 0.2242], ["C", 0.1667, 0.1667, 0.2242], ["C", 0.3333, 0.5, 0.2242], ["C", 0.5, 0.8333, 0.2242], ["C", 0.5, 0.3333, 0.2242], ["C", 0.6667, 0.6667, 0.2242], ["C", 0.8333, 0.0, 0.2242], ["C", 0.6667, 0.1667, 0.2242], ["C", 0.8333, 0.5, 0.2242], ["C", 0.0, 0.8333, 0.2242], ["C", 0.0, 0.3333, 0.2242], ["H", 0.1667, 0.6667, 0.2466], ["H", 0.3333, 0.0, 0.2466], ["H", 0.1667, 0.1667, 0.2466], ["H", 0.3333, 0.5, 0.2466], ["H", 0.5, 0.8333, 0.2466], ["H", 0.5, 0.3333, 0.2466], ["H", 0.6667, 0.6667, 0.2466], ["H", 0.8333, 0.0, 0.2466], ["H", 0.6667, 0.1667, 0.2466], ["H", 0.8333, 0.5, 0.2466], ["H", 0.0, 0.8333, 0.2466], ["H", 0.0, 0.3333, 0.2466], ["O", 0.4599, 0.157, 0.7142], ["O", 0.9898, 0.994, 0.9655], ["Ta", 0.0079, 0.8519, 0.9382], ["O", 0.5122, 0.0329, 0.669], ["Nb", 0.905, 0.3877, 0.736], ["O", 0.4774, 0.1819, 0.9192], ["O", 0.3179, 0.5082, 0.6515], ["O", 0.5405, 0.367, 0.7849], ["O", 0.5041, 0.507, 0.6063], ["O", 0.6719, 0.3637, 0.9658], ["O", 0.8698, 0.2222, 0.761], ["O", 0.9726, 0.6794, 0.9196], ["O", 0.417, 0.5452, 0.822], ["O", 0.0233, 0.3522, 0.6547], ["O", 0.2409, 0.7699, 0.7707], ["Ta", 0.1728, 0.0203, 0.6308], ["Nb", 0.9784, 0.1851, 0.6369], ["O", 0.1858, 0.3606, 0.9651], ["O", 0.4615, 0.6755, 0.9139], ["Ta", 0.4953, 0.6297, 0.6361], ["O", 0.1777, 0.6797, 0.6588], ["O", 0.9757, 0.6067, 0.733], ["Ta", 0.603, 0.9783, 0.643], ["O", 0.4812, 0.9997, 0.9656], ["O", 0.3351, 0.2903, 0.8298], ["O", 0.4729, 0.0644, 0.7682], ["O", 0.9817, 0.0429, 0.7628], ["O", 0.3295, 0.6512, 0.6087], ["O", 0.452, 0.8227, 0.8093], ["Ta", 0.1547, 0.043, 0.7556], ["O", 0.6681, 0.9717, 0.9138], ["O", 0.1309, 0.4937, 0.7409], ["Ta", 0.1577, 0.5394, 0.6377], ["Nb", 0.9793, 0.3396, 0.892], ["Nb", 0.1729, 0.6826, 0.7375], ["O", 0.161, 0.5195, 0.8192], ["O", 0.0493, 0.2179, 0.8094], ["O", 0.9516, 0.1797, 0.9127], ["O", 0.9777, 0.501, 0.9661], ["O", 0.3736, 0.8815, 0.9115], ["O", 0.7957, 0.0578, 0.6553], ["O", 0.3251, 0.8101, 0.7105], ["O", 0.3202, 0.1615, 0.6085], ["O", 0.1792, 0.9818, 0.92], ["O", 0.0247, 0.5391, 0.8709], ["Nb", 0.208, 0.3685, 0.83], ["O", 0.6206, 0.581, 0.6551], ["O", 0.6729, 0.6323, 0.8184], ["O", 0.8368, 0.2565, 0.864], ["Ta", 0.8452, 0.5057, 0.9388], ["O", 0.1597, 0.8633, 0.6082], ["Nb", 0.3573, 0.0033, 0.9364], ["Ta", 0.5839, 0.7567, 0.8219], ["O", 0.3169, 0.2245, 0.7504], ["O", 0.838, 0.157, 0.9654], ["O", 0.0989, 0.121, 0.6531], ["O", 0.8498, 0.5072, 0.6574], ["O", 0.5578, 0.0273, 0.8674], ["O", 0.0033, 0.0036, 0.6077], ["O", 0.8524, 0.3726, 0.9152], ["O", 0.142, 0.3498, 0.8651], ["O", 0.7378, 0.904, 0.7991], ["Ta", 0.4964, 0.3519, 0.9383], ["O", 0.6373, 0.8155, 0.6098], ["O", 0.63, 0.3532, 0.8428], ["O", 0.4619, 0.0878, 0.8218], ["O", 0.489, 0.4907, 0.9661], ["O", 0.6701, 0.4864, 0.9213], ["O", 0.6913, 0.863, 0.9649], ["Ta", 0.7306, 0.5128, 0.634], ["O", 0.0211, 0.5158, 0.6076], ["O", 0.3327, 0.6563, 0.9652], ["O", 0.3412, 0.7106, 0.8661], ["Nb", 0.5364, 0.4291, 0.8205], ["O", 0.6194, 0.8133, 0.8584], ["O", 0.1919, 0.8152, 0.8293], ["Nb", 0.3458, 0.9243, 0.8024], ["O", 0.1572, 0.4853, 0.9149], ["O", 0.8319, 0.1597, 0.6074], ["Nb", 0.6536, 0.1786, 0.8443], ["Nb", 0.5061, 0.8328, 0.8917], ["O", 0.8587, 0.6809, 0.9658], ["O", 0.7475, 0.1494, 0.8131], ["O", 0.1737, 0.8627, 0.9655], ["Nb", 0.3466, 0.9827, 0.6964], ["O", 0.5227, 0.7944, 0.6576], ["O", 0.7069, 0.3489, 0.7439], ["O", 0.8355, 0.6639, 0.6076], ["O", 0.2406, 0.983, 0.6642], ["Nb", 0.3029, 0.5103, 0.9373], ["Ta", 0.1717, 0.6479, 0.8471], ["Ta", 0.5119, 0.2352, 0.7532], ["O", 0.5142, 0.999, 0.6092], ["Nb", 0.8729, 0.1066, 0.7896], ["O", 0.1331, 0.314, 0.6078], ["Ta", 0.8196, 0.0137, 0.9379], ["O", 0.8786, 0.8895, 0.9188], ["O", 0.3595, 0.1807, 0.9654], ["O", 0.1793, 0.9446, 0.7245], ["O", 0.3628, 0.3823, 0.919], ["O", 0.6663, 0.348, 0.6088], ["O", 0.1993, 0.9821, 0.7874], ["O", 0.8843, 0.3192, 0.7034]]}, "structure_after_r2scan": {"lattice_angstrom": [[9.228, 5.328, 0.0], [-9.228, 5.328, 0.0], [0.0, 0.0, 47.743]], "sites_fractional": [["Si", 0.0039, 0.5031, 0.574], ["Si", 0.166, 0.8368, 0.574], ["Si", 0.9982, 0.9988, 0.5735], ["Si", 0.1617, 0.331, 0.574], ["Si", 0.3336, 0.6651, 0.5739], ["Si", 0.3343, 0.1675, 0.5736], ["Si", 0.4995, 0.4995, 0.5723], ["Si", 0.663, 0.83, 0.5744], ["Si", 0.5028, 0.9992, 0.5742], ["Si", 0.6685, 0.3348, 0.5747], ["Si", 0.8341, 0.6673, 0.5732], ["Si", 0.8317, 0.1652, 0.5741], ["C", 0.1693, 0.6706, 0.5613], ["C", 0.3357, 0.0011, 0.5614], ["C", 0.1663, 0.1662, 0.561], ["C", 0.3305, 0.4974, 0.5607], ["C", 0.499, 0.8315, 0.5608], ["C", 0.5008, 0.3326, 0.5611], ["C", 0.6672, 0.6672, 0.5605], ["C", 0.831, 0.9977, 0.5614], ["C", 0.667, 0.1679, 0.5614], ["C", 0.835, 0.5006, 0.5611], ["C", 0.9991, 0.8336, 0.5605], ["C", 0.9974, 0.3329, 0.5608], ["Si", 0.1674, 0.6678, 0.5215], ["Si", 0.3339, 0.0, 0.5215], ["Si", 0.1667, 0.1667, 0.5213], ["Si", 0.3324, 0.4993, 0.5212], ["Si", 0.4996, 0.8328, 0.5213], ["Si", 0.5001, 0.3327, 0.5212], ["Si", 0.667, 0.6673, 0.5211], ["Si", 0.8327, 0.9992, 0.5215], ["Si", 0.6669, 0.1672, 0.5215], ["Si", 0.8336, 0.4997, 0.5214], ["Si", 0.9997, 0.8333, 0.5211], ["Si", 0.9991, 0.3331, 0.5213], ["C", 0.1667, 0.5, 0.5082], ["C", 0.3333, 0.8333, 0.5082], ["C", 0.1667, 1.0, 0.5082], ["C", 0.3333, 0.3333, 0.5082], ["C", 0.5, 0.6667, 0.5082], ["C", 0.5, 0.1667, 0.5082], ["C", 0.6667, 0.5, 0.5082], ["C", 0.8333, 0.8333, 0.5082], ["C", 0.6667, 1.0, 0.5082], ["C", 0.8333, 0.3333, 0.5082], ["C", 0.0, 0.6667, 0.5082], ["C", 0.0, 0.1667, 0.5082], ["Si", 0.1667, 0.5, 0.4685], ["Si", 0.3333, 0.8333, 0.4685], ["Si", 0.1667, 1.0, 0.4685], ["Si", 0.3333, 0.3333, 0.4685], ["Si", 0.5, 0.6667, 0.4685], ["Si", 0.5, 0.1667, 0.4685], ["Si", 0.6667, 0.5, 0.4685], ["Si", 0.8333, 0.8333, 0.4685], ["Si", 0.6667, 1.0, 0.4685], ["Si", 0.8333, 0.3333, 0.4685], ["Si", 0.0, 0.6667, 0.4685], ["Si", 0.0, 0.1667, 0.4685], ["C", 0.1667, 0.6667, 0.4553], ["C", 0.3333, 0.0, 0.4553], ["C", 0.1667, 0.1667, 0.4553], ["C", 0.3333, 0.5, 0.4553], ["C", 0.5, 0.8333, 0.4553], ["C", 0.5, 0.3333, 0.4553], ["C", 0.6667, 0.6667, 0.4553], ["C", 0.8333, 0.0, 0.4553], ["C", 0.6667, 0.1667, 0.4553], ["C", 0.8333, 0.5, 0.4553], ["C", 0.0, 0.8333, 0.4553], ["C", 0.0, 0.3333, 0.4553], ["Si", 0.1667, 0.6667, 0.4158], ["Si", 0.3333, 0.0, 0.4158], ["Si", 0.1667, 0.1667, 0.4158], ["Si", 0.3333, 0.5, 0.4158], ["Si", 0.5, 0.8333, 0.4158], ["Si", 0.5, 0.3333, 0.4158], ["Si", 0.6667, 0.6667, 0.4158], ["Si", 0.8333, 0.0, 0.4158], ["Si", 0.6667, 0.1667, 0.4158], ["Si", 0.8333, 0.5, 0.4158], ["Si", 0.0, 0.8333, 0.4158], ["Si", 0.0, 0.3333, 0.4158], ["C", 1.0, 0.5, 0.4027], ["C", 0.1667, 0.8333, 0.4027], ["C", 0.0, 0.0, 0.4027], ["C", 0.1667, 0.3333, 0.4027], ["C", 0.3333, 0.6667, 0.4027], ["C", 0.3333, 0.1667, 0.4027], ["C", 0.5, 0.5, 0.4027], ["C", 0.6667, 0.8333, 0.4027], ["C", 0.5, 1.0, 0.4027], ["C", 0.6667, 0.3333, 0.4027], ["C", 0.8333, 0.6667, 0.4027], ["C", 0.8333, 0.1667, 0.4027], ["Si", 1.0, 0.5, 0.363], ["Si", 0.1667, 0.8333, 0.363], ["Si", 0.0, 0.0, 0.363], ["Si", 0.1667, 0.3333, 0.363], ["Si", 0.3333, 0.6667, 0.363], ["Si", 0.3333, 0.1667, 0.363], ["Si", 0.5, 0.5, 0.363], ["Si", 0.6667, 0.8333, 0.363], ["Si", 0.5, 1.0, 0.363], ["Si", 0.6667, 0.3333, 0.363], ["Si", 0.8333, 0.6667, 0.363], ["Si", 0.8333, 0.1667, 0.363], ["C", 0.1667, 0.6667, 0.3498], ["C", 0.3333, 0.0, 0.3498], ["C", 0.1667, 0.1667, 0.3498], ["C", 0.3333, 0.5, 0.3498], ["C", 0.5, 0.8333, 0.3498], ["C", 0.5, 0.3333, 0.3498], ["C", 0.6667, 0.6667, 0.3498], ["C", 0.8333, 0.0, 0.3498], ["C", 0.6667, 0.1667, 0.3498], ["C", 0.8333, 0.5, 0.3498], ["C", 0.0, 0.8333, 0.3498], ["C", 0.0, 0.3333, 0.3498], ["H", 0.1667, 0.6667, 0.3274], ["H", 0.3333, 0.0, 0.3274], ["H", 0.1667, 0.1667, 0.3274], ["H", 0.3333, 0.5, 0.3274], ["H", 0.5, 0.8333, 0.3274], ["H", 0.5, 0.3333, 0.3274], ["H", 0.6667, 0.6667, 0.3274], ["H", 0.8333, 0.0, 0.3274], ["H", 0.6667, 0.1667, 0.3274], ["H", 0.8333, 0.5, 0.3274], ["H", 0.0, 0.8333, 0.3274], ["H", 0.0, 0.3333, 0.3274], ["Si", 0.9966, 0.4984, 0.0002], ["Si", 0.1681, 0.8362, 0.0004], ["Si", 0.9981, 0.9986, 0.0003], ["Si", 0.1678, 0.3345, 0.9997], ["Si", 0.3321, 0.6629, 0.9993], ["Si", 0.3365, 0.1674, 0.0002], ["Si", 0.4976, 0.4977, 0.0005], ["Si", 0.6681, 0.8345, 0.9995], ["Si", 0.4972, 0.9983, 0.0], ["Si", 0.6669, 0.3363, 0.0008], ["Si", 0.8361, 0.6678, 0.0005], ["Si", 0.8331, 0.1635, 0.9994], ["C", 0.1663, 0.6668, 0.0121], ["C", 0.3335, 0.0005, 0.0138], ["C", 0.1671, 0.1663, 0.0121], ["C", 0.3332, 0.4996, 0.0137], ["C", 0.4992, 0.8318, 0.0123], ["C", 0.5001, 0.3335, 0.0139], ["C", 0.6668, 0.6662, 0.0122], ["C", 0.8335, 0.9995, 0.0138], ["C", 0.6666, 0.1668, 0.012], ["C", 0.8329, 0.5008, 0.0141], ["C", 0.001, 0.8342, 0.0136], ["C", 0.9993, 0.3322, 0.0125], ["Si", 0.1667, 0.6667, 0.0522], ["Si", 0.3332, 0.0001, 0.0529], ["Si", 0.1667, 0.1665, 0.0523], ["Si", 0.3332, 0.4999, 0.0528], ["Si", 0.4997, 0.8327, 0.0522], ["Si", 0.4999, 0.3332, 0.0529], ["Si", 0.6666, 0.6665, 0.0523], ["Si", 0.8333, 0.9999, 0.0528], ["Si", 0.6667, 0.1666, 0.0522], ["Si", 0.8331, 0.5001, 0.053], ["Si", 0.0001, 0.8334, 0.0528], ["Si", 0.9997, 0.3328, 0.0523], ["C", 0.1667, 0.5, 0.0658], ["C", 0.3333, 0.8333, 0.0658], ["C", 0.1667, 1.0, 0.0658], ["C", 0.3333, 0.3333, 0.0658], ["C", 0.5, 0.6667, 0.0658], ["C", 0.5, 0.1667, 0.0658], ["C", 0.6667, 0.5, 0.0658], ["C", 0.8333, 0.8333, 0.0658], ["C", 0.6667, 1.0, 0.0658], ["C", 0.8333, 0.3333, 0.0658], ["C", 0.0, 0.6667, 0.0658], ["C", 0.0, 0.1667, 0.0658], ["Si", 0.1667, 0.5, 0.1055], ["Si", 0.3333, 0.8333, 0.1055], ["Si", 0.1667, 1.0, 0.1055], ["Si", 0.3333, 0.3333, 0.1055], ["Si", 0.5, 0.6667, 0.1055], ["Si", 0.5, 0.1667, 0.1055], ["Si", 0.6667, 0.5, 0.1055], ["Si", 0.8333, 0.8333, 0.1055], ["Si", 0.6667, 1.0, 0.1055], ["Si", 0.8333, 0.3333, 0.1055], ["Si", 0.0, 0.6667, 0.1055], ["Si", 0.0, 0.1667, 0.1055], ["C", 0.1667, 0.6667, 0.1187], ["C", 0.3333, 0.0, 0.1187], ["C", 0.1667, 0.1667, 0.1187], ["C", 0.3333, 0.5, 0.1187], ["C", 0.5, 0.8333, 0.1187], ["C", 0.5, 0.3333, 0.1187], ["C", 0.6667, 0.6667, 0.1187], ["C", 0.8333, 0.0, 0.1187], ["C", 0.6667, 0.1667, 0.1187], ["C", 0.8333, 0.5, 0.1187], ["C", 0.0, 0.8333, 0.1187], ["C", 0.0, 0.3333, 0.1187], ["Si", 0.1667, 0.6667, 0.1582], ["Si", 0.3333, 0.0, 0.1582], ["Si", 0.1667, 0.1667, 0.1582], ["Si", 0.3333, 0.5, 0.1582], ["Si", 0.5, 0.8333, 0.1582], ["Si", 0.5, 0.3333, 0.1582], ["Si", 0.6667, 0.6667, 0.1582], ["Si", 0.8333, 0.0, 0.1582], ["Si", 0.6667, 0.1667, 0.1582], ["Si", 0.8333, 0.5, 0.1582], ["Si", 0.0, 0.8333, 0.1582], ["Si", 0.0, 0.3333, 0.1582], ["C", 1.0, 0.5, 0.1713], ["C", 0.1667, 0.8333, 0.1713], ["C", 0.0, 0.0, 0.1713], ["C", 0.1667, 0.3333, 0.1713], ["C", 0.3333, 0.6667, 0.1713], ["C", 0.3333, 0.1667, 0.1713], ["C", 0.5, 0.5, 0.1713], ["C", 0.6667, 0.8333, 0.1713], ["C", 0.5, 1.0, 0.1713], ["C", 0.6667, 0.3333, 0.1713], ["C", 0.8333, 0.6667, 0.1713], ["C", 0.8333, 0.1667, 0.1713], ["Si", 1.0, 0.5, 0.211], ["Si", 0.1667, 0.8333, 0.211], ["Si", 0.0, 0.0, 0.211], ["Si", 0.1667, 0.3333, 0.211], ["Si", 0.3333, 0.6667, 0.211], ["Si", 0.3333, 0.1667, 0.211], ["Si", 0.5, 0.5, 0.211], ["Si", 0.6667, 0.8333, 0.211], ["Si", 0.5, 1.0, 0.211], ["Si", 0.6667, 0.3333, 0.211], ["Si", 0.8333, 0.6667, 0.211], ["Si", 0.8333, 0.1667, 0.211], ["C", 0.1667, 0.6667, 0.2242], ["C", 0.3333, 0.0, 0.2242], ["C", 0.1667, 0.1667, 0.2242], ["C", 0.3333, 0.5, 0.2242], ["C", 0.5, 0.8333, 0.2242], ["C", 0.5, 0.3333, 0.2242], ["C", 0.6667, 0.6667, 0.2242], ["C", 0.8333, 0.0, 0.2242], ["C", 0.6667, 0.1667, 0.2242], ["C", 0.8333, 0.5, 0.2242], ["C", 0.0, 0.8333, 0.2242], ["C", 0.0, 0.3333, 0.2242], ["H", 0.1667, 0.6667, 0.2466], ["H", 0.3333, 0.0, 0.2466], ["H", 0.1667, 0.1667, 0.2466], ["H", 0.3333, 0.5, 0.2466], ["H", 0.5, 0.8333, 0.2466], ["H", 0.5, 0.3333, 0.2466], ["H", 0.6667, 0.6667, 0.2466], ["H", 0.8333, 0.0, 0.2466], ["H", 0.6667, 0.1667, 0.2466], ["H", 0.8333, 0.5, 0.2466], ["H", 0.0, 0.8333, 0.2466], ["H", 0.0, 0.3333, 0.2466], ["O", 0.4041, 0.0542, 0.7114], ["O", 0.9844, 0.9836, 0.9657], ["Ta", 0.0061, 0.8438, 0.9383], ["O", 0.5175, 0.0034, 0.6639], ["Nb", 0.8632, 0.3327, 0.7336], ["O", 0.4775, 0.1719, 0.9198], ["O", 0.3208, 0.5103, 0.6525], ["O", 0.489, 0.2928, 0.7816], ["O", 0.5075, 0.5056, 0.6062], ["O", 0.6687, 0.3583, 0.9663], ["O", 0.8367, 0.1752, 0.7608], ["O", 0.973, 0.67, 0.9202], ["O", 0.3851, 0.4884, 0.8255], ["O", 0.0316, 0.3634, 0.6553], ["O", 0.1938, 0.7049, 0.7715], ["Ta", 0.174, 0.0197, 0.6303], ["Nb", 0.9912, 0.1952, 0.6378], ["O", 0.1778, 0.3463, 0.9656], ["O", 0.452, 0.6533, 0.9151], ["Ta", 0.4998, 0.6219, 0.6369], ["O", 0.2152, 0.7093, 0.6565], ["O", 0.905, 0.5364, 0.7367], ["Ta", 0.6323, 0.9721, 0.6378], ["O", 0.4785, 0.9923, 0.9659], ["O", 0.2961, 0.2331, 0.8267], ["O", 0.4363, 0.9973, 0.7675], ["O", 0.9357, 0.9826, 0.7647], ["O", 0.3356, 0.6505, 0.6087], ["O", 0.4066, 0.7564, 0.8106], ["Ta", 0.1032, 0.9713, 0.7569], ["O", 0.6555, 0.9449, 0.9137], ["O", 0.0832, 0.453, 0.736], ["Ta", 0.1675, 0.5485, 0.6372], ["Nb", 0.9603, 0.3148, 0.8925], ["Nb", 0.1117, 0.6421, 0.7378], ["O", 0.1372, 0.4685, 0.8189], ["O", 0.0068, 0.1649, 0.8107], ["O", 0.939, 0.1595, 0.9134], ["O", 0.9736, 0.4929, 0.9664], ["O", 0.3689, 0.8643, 0.9131], ["O", 0.8151, 0.0564, 0.6558], ["O", 0.2726, 0.7548, 0.7099], ["O", 0.326, 0.161, 0.6089], ["O", 0.1773, 0.9742, 0.9202], ["O", 0.0047, 0.5038, 0.8698], ["Nb", 0.1732, 0.3151, 0.8304], ["O", 0.6214, 0.5667, 0.6555], ["O", 0.6295, 0.5754, 0.8123], ["O", 0.8065, 0.2242, 0.8657], ["Ta", 0.8412, 0.4975, 0.9393], ["O", 0.1612, 0.862, 0.608], ["Nb", 0.3547, 0.9921, 0.9366], ["Ta", 0.549, 0.7026, 0.8219], ["O", 0.2675, 0.1425, 0.7444], ["O", 0.8293, 0.1427, 0.9654], ["O", 0.1173, 0.1381, 0.6526], ["O", 0.8769, 0.528, 0.6563], ["O", 0.5388, 0.9854, 0.867], ["O", 0.006, 0.0042, 0.6084], ["O", 0.845, 0.3575, 0.9168], ["O", 0.1167, 0.3072, 0.8661], ["O", 0.6982, 0.86, 0.8006], ["Ta", 0.4922, 0.3416, 0.9386], ["O", 0.6437, 0.8192, 0.6093], ["O", 0.5931, 0.3059, 0.8401], ["O", 0.431, 0.028, 0.8222], ["O", 0.4828, 0.4801, 0.9662], ["O", 0.6664, 0.4783, 0.9217], ["O", 0.6825, 0.8478, 0.9655], ["Ta", 0.7427, 0.5144, 0.634], ["O", 0.0284, 0.5207, 0.6078], ["O", 0.3228, 0.6418, 0.9652], ["O", 0.3146, 0.6794, 0.8691], ["Nb", 0.4964, 0.3716, 0.8167], ["O", 0.5887, 0.7582, 0.8585], ["O", 0.1579, 0.7624, 0.8288], ["Nb", 0.3128, 0.8719, 0.8019], ["O", 0.142, 0.4594, 0.9149], ["O", 0.8261, 0.1493, 0.6086], ["Nb", 0.6309, 0.1409, 0.8442], ["Nb", 0.491, 0.8045, 0.8916], ["O", 0.8572, 0.6739, 0.966], ["O", 0.7195, 0.1124, 0.8133], ["O", 0.1716, 0.8567, 0.9658], ["Nb", 0.3388, 0.9107, 0.6857], ["O", 0.5508, 0.7925, 0.6571], ["O", 0.6497, 0.2691, 0.7389], ["O", 0.8362, 0.6665, 0.6078], ["O", 0.2181, 0.9612, 0.664], ["Nb", 0.2905, 0.4921, 0.9377], ["Ta", 0.1549, 0.6049, 0.8464], ["Ta", 0.4607, 0.1591, 0.7502], ["O", 0.5198, 0.9959, 0.6081], ["Nb", 0.8381, 0.0579, 0.7892], ["O", 0.137, 0.3223, 0.608], ["Ta", 0.8069, 0.9943, 0.9384], ["O", 0.8708, 0.874, 0.9194], ["O", 0.358, 0.1735, 0.9658], ["O", 0.0802, 0.826, 0.7334], ["O", 0.3531, 0.3649, 0.9198], ["O", 0.6775, 0.3492, 0.6092], ["O", 0.1712, 0.9385, 0.7893], ["O", 0.8455, 0.2721, 0.7]]}, "definitions": "The barrier for holes is the channel's valence edge less the insulator's, and that for electrons is the insulator's conduction edge less the channel's. By our own rule, the glass's valence edge passes over one filled level for every 20 anions, which in oxides usually puts it 0.2 to 0.7 eV under the highest, and with nitrogen can put it further. Its conduction edge passes over up to as many empty levels that are spread over fewer than ten atoms.", "run_times": ["r²SCAN and HSE06 on the channel's crystal (8 atoms): 8 s on 16 vCPUs (Intel Xeon).", "melt, quench and vibrations of the glass with PET-MAD, 6 runs (98 atoms): 1,525 to 1,622 s each on 4 vCPUs (AMD EPYC).", "r²SCAN relaxation of the glass in the DFT code, 6 runs (98 atoms): 204 to 607 s each on 16 vCPUs (AMD EPYC, Intel Xeon).", "levels of the glass in the DFT code, once with HSE06 and twice with dielectric-dependent PBE0, 6 runs (98 atoms): 235 to 574 s each on 16 vCPUs (AMD EPYC, Intel Xeon).", "melt and quench of the insulator on the channel with PET-MAD, 10 runs (271 atoms): 747 to 1,619 s each on 16 vCPUs (AMD EPYC, Intel Xeon).", "r²SCAN relaxation of the stack in the DFT code, 10 runs (367 atoms): 195 to 731 s each on 16 vCPUs (AMD EPYC, Intel Xeon)."]}